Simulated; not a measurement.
{"material": "amorphous Ga₀.₅Y₀.₅O₁.₂₉N₀.₁₄ on GaN", "family": "amorphous insulators on GaN and silicon carbide", "design": {"channel": "GaN", "host": "Ga", "guest": "Y", "share": 0.5, "nitrogen": 0.1}, "what": "one periodic stack of amorphous Ga₀.₅Y₀.₅O₁.₂₉N₀.₁₄ and GaN(0001), with two interfaces", "formula": "Ga144Y24H18N128O69", "method": "Quenched from the melt with the learned potential PET-MAD, and partly relaxed in r²SCAN with the channel's inner planes held. The barriers use this stack's line-up, HSE06 edges for the channel, and dielectric-dependent PBE0 edges for the vibrating glass. The channel is two mirrored halves, whose backs are capped with hydrogen and face each other across a gap.", "check_against_measurements": {"summary": "Barriers for holes were compared with 18 photoemission values from three groups, mostly of simple oxides on GaN. A change of insulator within one group's values was 0.63 eV off, against 1.03 eV for predicting no change, but among the metal oxides alone it was hardly better than predicting no change. Barriers for electrons failed the same check (1.6 eV off, no better than no change), and oxynitrides, the interface's own dipole and the other properties are unchecked.", "properties": {"barrier for holes": {"bar": "missed, with an error in a change of 0.63 eV, where 0.5 was allowed and predicting no change gives 1.03", "least_change_taken_as_resolved": "0.65 eV"}}, "failed": {"barrier for electrons": "an error in a change of 1.63 eV, against a bar of 0.50 and 1.60 for predicting no change"}}, "known_limit": "Against 12 measured cases on GaN and SiC, ten of this method's conduction edges were within about 0.8 eV, as often high as low. MgO's was about 3 eV too low, and that of an oxide of Al and Ti 1.5 eV too high. So a change in the barrier for electrons between insulators was no better than predicting none.", "caveats": ["By our own rule, a cell is partly crystallised if its cations' strongest Bragg peak is over half a perfect crystal's. Glassy ones have 0.15 to 0.4 of it, and some lie between.", "The hybrid's gaps of these glasses can miss those of real films by about 2 eV either way. Silica's is 9.9 eV against a measured 8.9 (Afanas'ev and Stesmans, 2000), and MgO's barriers on GaN are 2.3 eV for holes and 0.1 for electrons, against a measured 1.2 and 2.8 (Supardan and colleagues, 2019)."], "against_photoemission": "This very pair wasn't compared. In the check's Ga₂O₃ on GaN, the insulator's conduction edge over the channel's valence edge is 0.38 eV below one group's measured value, and the barrier for holes is within 0.1 eV of one group's measured value. Nitrogen moves the valence edge, and this design may miss by another amount.", "quench_ps": 13.8, "partly_crystallised": false, "strongest_bragg_peak_of_the_cations": 0.307, "barriers_ev": {"electrons": 1.311, "holes": 0.288}, "r2scan_gap_at_one_k_point_ev": 1.949, "largest_force_left_ev_angstrom": 0.099, "structure_from_learned_potential": {"lattice_angstrom": [[9.567, 5.524, 0.0], [-9.567, 5.524, 0.0], [0.0, 0.0, 46.629]], "sites_fractional": [["Ga", 0.9966, 0.501, 0.5999], ["Ga", 0.1697, 0.8374, 0.6015], ["Ga", 0.0006, 0.0036, 0.6037], ["Ga", 0.1662, 0.3363, 0.6008], ["Ga", 0.3435, 0.6702, 0.6003], ["Ga", 0.3332, 0.1701, 0.6012], ["Ga", 0.4966, 0.4951, 0.6016], ["Ga", 0.6663, 0.8383, 0.602], ["Ga", 0.4986, 0.0062, 0.6021], ["Ga", 0.6646, 0.3327, 0.6011], ["Ga", 0.8329, 0.6659, 0.6019], ["Ga", 0.8336, 0.1703, 0.605], ["N", 0.1698, 0.6681, 0.5891], ["N", 0.3318, 0.0036, 0.5874], ["N", 0.1654, 0.1677, 0.5884], ["N", 0.3341, 0.5, 0.5873], ["N", 0.5034, 0.8409, 0.5873], ["N", 0.4996, 0.3325, 0.5872], ["N", 0.6654, 0.6681, 0.5896], ["N", 0.8348, 0.0037, 0.5894], ["N", 0.6689, 0.1688, 0.5883], ["N", 0.8307, 0.5007, 0.5874], ["N", 0.9996, 0.8352, 0.5892], ["N", 0.9982, 0.3347, 0.5879], ["Ga", 0.1673, 0.667, 0.5462], ["Ga", 0.3337, 0.0006, 0.5458], ["Ga", 0.1663, 0.1663, 0.5462], ["Ga", 0.3334, 0.4997, 0.5456], ["Ga", 0.501, 0.835, 0.5458], ["Ga", 0.5, 0.333, 0.5456], ["Ga", 0.6664, 0.667, 0.5466], ["Ga", 0.8338, 0.0011, 0.5469], ["Ga", 0.6675, 0.1667, 0.5465], ["Ga", 0.8326, 0.4999, 0.5456], ["Ga", 1.0, 0.834, 0.5466], ["Ga", 0.999, 0.3325, 0.5461], ["N", 0.0, 0.5, 0.5323], ["N", 0.1667, 0.8333, 0.5323], ["N", 0.0, 0.0, 0.5323], ["N", 0.1667, 0.3333, 0.5323], ["N", 0.3333, 0.6667, 0.5323], ["N", 0.3333, 0.1667, 0.5323], ["N", 0.5, 0.5, 0.5323], ["N", 0.6667, 0.8333, 0.5323], ["N", 0.5, 0.0, 0.5323], ["N", 0.6667, 0.3333, 0.5323], ["N", 0.8333, 0.6667, 0.5323], ["N", 0.8333, 0.1667, 0.5323], ["Ga", 0.0, 0.5, 0.4903], ["Ga", 0.1667, 0.8333, 0.4903], ["Ga", 0.0, 0.0, 0.4903], ["Ga", 0.1667, 0.3333, 0.4903], ["Ga", 0.3333, 0.6667, 0.4903], ["Ga", 0.3333, 0.1667, 0.4903], ["Ga", 0.5, 0.5, 0.4903], ["Ga", 0.6667, 0.8333, 0.4903], ["Ga", 0.5, 0.0, 0.4903], ["Ga", 0.6667, 0.3333, 0.4903], ["Ga", 0.8333, 0.6667, 0.4903], ["Ga", 0.8333, 0.1667, 0.4903], ["N", 0.1667, 0.6667, 0.4766], ["N", 0.3333, 1.0, 0.4766], ["N", 0.1667, 0.1667, 0.4766], ["N", 0.3333, 0.5, 0.4766], ["N", 0.5, 0.8333, 0.4766], ["N", 0.5, 0.3333, 0.4766], ["N", 0.6667, 0.6667, 0.4766], ["N", 0.8333, 1.0, 0.4766], ["N", 0.6667, 0.1667, 0.4766], ["N", 0.8333, 0.5, 0.4766], ["N", 0.0, 0.8333, 0.4766], ["N", 1.0, 0.3333, 0.4766], ["Ga", 0.1667, 0.6667, 0.4346], ["Ga", 0.3333, 1.0, 0.4346], ["Ga", 0.1667, 0.1667, 0.4346], ["Ga", 0.3333, 0.5, 0.4346], ["Ga", 0.5, 0.8333, 0.4346], ["Ga", 0.5, 0.3333, 0.4346], ["Ga", 0.6667, 0.6667, 0.4346], ["Ga", 0.8333, 1.0, 0.4346], ["Ga", 0.6667, 0.1667, 0.4346], ["Ga", 0.8333, 0.5, 0.4346], ["Ga", 0.0, 0.8333, 0.4346], ["Ga", 1.0, 0.3333, 0.4346], ["N", 0.0, 0.5, 0.4209], ["N", 0.1667, 0.8333, 0.4209], ["N", 0.0, 0.0, 0.4209], ["N", 0.1667, 0.3333, 0.4209], ["N", 0.3333, 0.6667, 0.4209], ["N", 0.3333, 0.1667, 0.4209], ["N", 0.5, 0.5, 0.4209], ["N", 0.6667, 0.8333, 0.4209], ["N", 0.5, 0.0, 0.4209], ["N", 0.6667, 0.3333, 0.4209], ["N", 0.8333, 0.6667, 0.4209], ["N", 0.8333, 0.1667, 0.4209], ["Ga", 0.0, 0.5, 0.3789], ["Ga", 0.1667, 0.8333, 0.3789], ["Ga", 0.0, 0.0, 0.3789], ["Ga", 0.1667, 0.3333, 0.3789], ["Ga", 0.3333, 0.6667, 0.3789], ["Ga", 0.3333, 0.1667, 0.3789], ["Ga", 0.5, 0.5, 0.3789], ["Ga", 0.6667, 0.8333, 0.3789], ["Ga", 0.5, 0.0, 0.3789], ["Ga", 0.6667, 0.3333, 0.3789], ["Ga", 0.8333, 0.6667, 0.3789], ["Ga", 0.8333, 0.1667, 0.3789], ["N", 0.1667, 0.6667, 0.3652], ["N", 0.3333, 1.0, 0.3652], ["N", 0.1667, 0.1667, 0.3652], ["N", 0.3333, 0.5, 0.3652], ["N", 0.5, 0.8333, 0.3652], ["N", 0.5, 0.3333, 0.3652], ["N", 0.6667, 0.6667, 0.3652], ["N", 0.8333, 1.0, 0.3652], ["N", 0.6667, 0.1667, 0.3652], ["N", 0.8333, 0.5, 0.3652], ["N", 0.0, 0.8333, 0.3652], ["N", 1.0, 0.3333, 0.3652], ["H", 0.3333, 1.0, 0.3433], ["H", 0.1667, 0.1667, 0.3433], ["H", 0.3333, 0.5, 0.3433], ["H", 0.5, 0.8333, 0.3433], ["H", 0.6667, 0.6667, 0.3433], ["H", 0.6667, 0.1667, 0.3433], ["H", 0.8333, 0.5, 0.3433], ["H", 0.0, 0.8333, 0.3433], ["H", 1.0, 0.3333, 0.3433], ["Ga", 0.0015, 0.5017, 0.0074], ["Ga", 0.1679, 0.8354, 0.998], ["Ga", 0.9998, 0.0089, 0.0009], ["Ga", 0.1705, 0.3327, 0.9973], ["Ga", 0.3348, 0.6627, 0.9943], ["Ga", 0.334, 0.1677, 0.9996], ["Ga", 0.5022, 0.5042, 0.0], ["Ga", 0.6693, 0.8342, 0.0008], ["Ga", 0.4951, 0.9972, 0.9988], ["Ga", 0.6645, 0.336, 0.0026], ["Ga", 0.8348, 0.6712, 0.0015], ["Ga", 0.8282, 0.1697, 0.0021], ["N", 0.1717, 0.6682, 0.012], ["N", 0.3318, 0.9989, 0.0133], ["N", 0.1697, 0.1704, 0.0139], ["N", 0.3319, 0.5018, 0.0126], ["N", 0.4964, 0.8299, 0.0116], ["N", 0.4979, 0.3348, 0.0144], ["N", 0.6699, 0.6699, 0.015], ["N", 0.8315, 0.0042, 0.015], ["N", 0.6592, 0.1653, 0.0142], ["N", 0.8354, 0.5033, 0.0152], ["N", 0.0026, 0.8396, 0.0128], ["N", 0.0025, 0.3338, 0.0131], ["Ga", 0.1707, 0.6695, 0.0555], ["Ga", 0.3335, 0.0003, 0.0552], ["Ga", 0.1678, 0.1677, 0.0555], ["Ga", 0.333, 0.5008, 0.0546], ["Ga", 0.4989, 0.8323, 0.0545], ["Ga", 0.4986, 0.3334, 0.0559], ["Ga", 0.6666, 0.6669, 0.0562], ["Ga", 0.833, 0.9997, 0.0563], ["Ga", 0.6648, 0.1655, 0.056], ["Ga", 0.8324, 0.5005, 0.0572], ["Ga", 0.0011, 0.8348, 0.0553], ["Ga", 0.0013, 0.3317, 0.0562], ["N", 0.0, 0.5, 0.0694], ["N", 0.1667, 0.8333, 0.0694], ["N", 0.0, 0.0, 0.0694], ["N", 0.1667, 0.3333, 0.0694], ["N", 0.3333, 0.6667, 0.0694], ["N", 0.3333, 0.1667, 0.0694], ["N", 0.5, 0.5, 0.0694], ["N", 0.6667, 0.8333, 0.0694], ["N", 0.5, 0.0, 0.0694], ["N", 0.6667, 0.3333, 0.0694], ["N", 0.8333, 0.6667, 0.0694], ["N", 0.8333, 0.1667, 0.0694], ["Ga", 0.0, 0.5, 0.1114], ["Ga", 0.1667, 0.8333, 0.1114], ["Ga", 0.0, 0.0, 0.1114], ["Ga", 0.1667, 0.3333, 0.1114], ["Ga", 0.3333, 0.6667, 0.1114], ["Ga", 0.3333, 0.1667, 0.1114], ["Ga", 0.5, 0.5, 0.1114], ["Ga", 0.6667, 0.8333, 0.1114], ["Ga", 0.5, 0.0, 0.1114], ["Ga", 0.6667, 0.3333, 0.1114], ["Ga", 0.8333, 0.6667, 0.1114], ["Ga", 0.8333, 0.1667, 0.1114], ["N", 0.1667, 0.6667, 0.1251], ["N", 0.3333, 1.0, 0.1251], ["N", 0.1667, 0.1667, 0.1251], ["N", 0.3333, 0.5, 0.1251], ["N", 0.5, 0.8333, 0.1251], ["N", 0.5, 0.3333, 0.1251], ["N", 0.6667, 0.6667, 0.1251], ["N", 0.8333, 1.0, 0.1251], ["N", 0.6667, 0.1667, 0.1251], ["N", 0.8333, 0.5, 0.1251], ["N", 0.0, 0.8333, 0.1251], ["N", 1.0, 0.3333, 0.1251], ["Ga", 0.1667, 0.6667, 0.1671], ["Ga", 0.3333, 1.0, 0.1671], ["Ga", 0.1667, 0.1667, 0.1671], ["Ga", 0.3333, 0.5, 0.1671], ["Ga", 0.5, 0.8333, 0.1671], ["Ga", 0.5, 0.3333, 0.1671], ["Ga", 0.6667, 0.6667, 0.1671], ["Ga", 0.8333, 1.0, 0.1671], ["Ga", 0.6667, 0.1667, 0.1671], ["Ga", 0.8333, 0.5, 0.1671], ["Ga", 0.0, 0.8333, 0.1671], ["Ga", 1.0, 0.3333, 0.1671], ["N", 0.0, 0.5, 0.1808], ["N", 0.1667, 0.8333, 0.1808], ["N", 0.0, 0.0, 0.1808], ["N", 0.1667, 0.3333, 0.1808], ["N", 0.3333, 0.6667, 0.1808], ["N", 0.3333, 0.1667, 0.1808], ["N", 0.5, 0.5, 0.1808], ["N", 0.6667, 0.8333, 0.1808], ["N", 0.5, 0.0, 0.1808], ["N", 0.6667, 0.3333, 0.1808], ["N", 0.8333, 0.6667, 0.1808], ["N", 0.8333, 0.1667, 0.1808], ["Ga", 0.0, 0.5, 0.2228], ["Ga", 0.1667, 0.8333, 0.2228], ["Ga", 0.0, 0.0, 0.2228], ["Ga", 0.1667, 0.3333, 0.2228], ["Ga", 0.3333, 0.6667, 0.2228], ["Ga", 0.3333, 0.1667, 0.2228], ["Ga", 0.5, 0.5, 0.2228], ["Ga", 0.6667, 0.8333, 0.2228], ["Ga", 0.5, 0.0, 0.2228], ["Ga", 0.6667, 0.3333, 0.2228], ["Ga", 0.8333, 0.6667, 0.2228], ["Ga", 0.8333, 0.1667, 0.2228], ["N", 0.1667, 0.6667, 0.2365], ["N", 0.3333, 1.0, 0.2365], ["N", 0.1667, 0.1667, 0.2365], ["N", 0.3333, 0.5, 0.2365], ["N", 0.5, 0.8333, 0.2365], ["N", 0.5, 0.3333, 0.2365], ["N", 0.6667, 0.6667, 0.2365], ["N", 0.8333, 1.0, 0.2365], ["N", 0.6667, 0.1667, 0.2365], ["N", 0.8333, 0.5, 0.2365], ["N", 0.0, 0.8333, 0.2365], ["N", 1.0, 0.3333, 0.2365], ["H", 0.3333, 1.0, 0.2584], ["H", 0.1667, 0.1667, 0.2584], ["H", 0.3333, 0.5, 0.2584], ["H", 0.5, 0.8333, 0.2584], ["H", 0.6667, 0.6667, 0.2584], ["H", 0.6667, 0.1667, 0.2584], ["H", 0.8333, 0.5, 0.2584], ["H", 0.0, 0.8333, 0.2584], ["H", 1.0, 0.3333, 0.2584], ["Y", 0.6675, 0.1828, 0.6734], ["O", 0.778, 0.3218, 0.8046], ["Ga", 0.8347, 0.4762, 0.8297], ["O", 0.0085, 0.9141, 0.9203], ["Ga", 0.5028, 0.868, 0.6582], ["N", 0.4596, 0.4782, 0.7843], ["O", 0.8035, 0.7993, 0.6897], ["Ga", 0.1513, 0.8363, 0.7231], ["O", 0.5888, 0.673, 0.8416], ["O", 0.1549, 0.3382, 0.6403], ["O", 0.0041, 0.0043, 0.6442], ["O", 0.576, 0.9224, 0.8325], ["Y", 0.9036, 0.2348, 0.8873], ["Y", 0.231, 0.3751, 0.8672], ["Y", 0.5017, 0.8474, 0.7281], ["Y", 0.9825, 0.3259, 0.8042], ["Ga", 0.7277, 0.257, 0.9393], ["O", 0.3035, 0.0683, 0.9033], ["Ga", 0.7116, 0.467, 0.7198], ["O", 0.693, 0.8635, 0.9617], ["O", 0.6415, 0.9868, 0.6913], ["O", 0.4389, 0.7473, 0.8926], ["Y", 0.016, 0.8355, 0.8778], ["O", 0.8411, 0.6533, 0.6421], ["O", 0.6766, 0.4915, 0.9076], ["Y", 0.379, 0.1647, 0.7319], ["O", 0.6491, 0.4978, 0.6842], ["Y", 0.1967, 0.6539, 0.9049], ["O", 0.9967, 0.0622, 0.9634], ["N", 0.2226, 0.7812, 0.7974], ["O", 0.8365, 0.6594, 0.9617], ["O", 0.0725, 0.678, 0.7492], ["Ga", 0.736, 0.7456, 0.7275], ["Y", 0.8336, 0.0061, 0.6738], ["Y", 0.696, 0.9171, 0.7904], ["O", 0.7607, 0.5672, 0.8076], ["N", 0.2181, 0.7964, 0.8675], ["O", 0.0681, 0.1866, 0.8894], ["Ga", 0.77, 0.7107, 0.8361], ["O", 0.2412, 0.24, 0.7525], ["Ga", 0.406, 0.0785, 0.9365], ["N", 0.8425, 0.1843, 0.6461], ["O", 0.2061, 0.9998, 0.6899], ["Ga", 0.8084, 0.4905, 0.6615], ["O", 0.7416, 0.8962, 0.7449], ["O", 0.0265, 0.5302, 0.826], ["O", 0.0655, 0.6977, 0.6944], ["O", 0.3489, 0.3717, 0.908], ["O", 0.3346, 0.6506, 0.748], ["O", 0.8599, 0.8693, 0.8595], ["Y", 0.2947, 0.2175, 0.8011], ["Y", 0.0081, 0.4915, 0.7224], ["O", 0.0932, 0.0215, 0.791], ["Ga", 0.3388, 0.0232, 0.661], ["O", 0.8665, 0.3756, 0.9157], ["O", 0.1113, 0.4534, 0.6875], ["N", 0.4895, 0.0151, 0.6425], ["Ga", 0.6382, 0.5063, 0.7748], ["Ga", 0.3016, 0.9921, 0.8639], ["O", 0.4645, 0.137, 0.8521], ["O", 0.0349, 0.8992, 0.7379], ["O", 0.5347, 0.9468, 0.7715], ["O", 0.3739, 0.7946, 0.6887], ["Ga", 0.0039, 0.3467, 0.6563], ["Ga", 0.6665, 0.5116, 0.9459], ["Y", 0.9837, 0.0458, 0.8302], ["O", 0.4802, 0.1821, 0.6881], ["O", 0.1923, 0.339, 0.958], ["Ga", 0.197, 0.6929, 0.8336], ["O", 0.6593, 0.3407, 0.6414], ["Ga", 0.8362, 0.0313, 0.9466], ["O", 0.8928, 0.1096, 0.7866], ["Ga", 0.1941, 0.6383, 0.7709], ["Ga", 0.4902, 0.337, 0.6663], ["O", 0.3247, 0.1503, 0.9602], ["Ga", 0.8356, 0.4996, 0.8923], ["Y", 0.1964, 0.6575, 0.6632], ["O", 0.1582, 0.8105, 0.9591], ["O", 0.9942, 0.6579, 0.9099], ["Y", 0.0122, 0.08, 0.7499], ["N", 0.8108, 0.3975, 0.6975], ["O", 0.4838, 0.4694, 0.6407], ["O", 0.8621, 0.6238, 0.8582], ["O", 0.3808, 0.6836, 0.6395], ["O", 0.7392, 0.3548, 0.8629], ["O", 0.4152, 0.3769, 0.8452], ["O", 0.3431, 0.6501, 0.9525], ["Ga", 0.4457, 0.5291, 0.8212], ["O", 0.3637, 0.34, 0.697], ["O", 0.8083, 0.1762, 0.9627], ["Y", 0.3644, 0.4704, 0.7396], ["O", 0.6828, 0.3624, 0.9636], ["O", 0.7505, 0.0368, 0.9137], ["O", 0.1811, 0.8426, 0.6417], ["O", 0.5414, 0.6589, 0.7151], ["O", 0.567, 0.3581, 0.7449], ["O", 0.4034, 0.121, 0.7822], ["Y", 0.5866, 0.6469, 0.6693], ["Y", 0.1627, 0.1461, 0.927], ["N", 0.5238, 0.5295, 0.9608], ["O", 0.831, 0.8304, 0.8036], ["Y", 0.6497, 0.1513, 0.8327], ["O", 0.8578, 0.1725, 0.8435], ["O", 0.6569, 0.8445, 0.6429], ["O", 0.3295, 0.6072, 0.8373], ["O", 0.1589, 0.0206, 0.8499], ["O", 0.3312, 0.9348, 0.7374], ["O", 0.5701, 0.1869, 0.9168], ["Y", 0.5404, 0.8547, 0.9315], ["Ga", 0.492, 0.7662, 0.8545], ["O", 0.474, 0.9807, 0.9582], ["Y", 0.9848, 0.786, 0.7794], ["Y", 0.5063, 0.3089, 0.8827], ["Ga", 0.3691, 0.9424, 0.7792], ["O", 0.0822, 0.4419, 0.7641], ["O", 0.9825, 0.4984, 0.6409], ["Y", 0.1796, 0.2037, 0.6725], ["Y", 0.001, 0.8292, 0.6691], ["Ga", 0.997, 0.7699, 0.9408], ["O", 0.3352, 0.1765, 0.642], ["Ga", 0.3593, 0.4728, 0.9419], ["N", 0.7774, 0.6225, 0.7468], ["O", 0.0068, 0.1328, 0.7024], ["O", 0.1094, 0.4616, 0.8852], ["O", 0.1444, 0.2793, 0.8239]]}, "structure_after_r2scan": {"lattice_angstrom": [[9.567, 5.524, 0.0], [-9.567, 5.524, 0.0], [0.0, 0.0, 46.629]], "sites_fractional": [["Ga", 0.9971, 0.4993, 0.6], ["Ga", 0.1685, 0.8351, 0.6023], ["Ga", 0.9997, 0.001, 0.6043], ["Ga", 0.1657, 0.3342, 0.6007], ["Ga", 0.3387, 0.6685, 0.5982], ["Ga", 0.3325, 0.1696, 0.601], ["Ga", 0.4973, 0.4963, 0.6015], ["Ga", 0.6643, 0.8333, 0.6025], ["Ga", 0.4968, 0.003, 0.6026], ["Ga", 0.6642, 0.3319, 0.6011], ["Ga", 0.8346, 0.6645, 0.6024], ["Ga", 0.8323, 0.1673, 0.605], ["N", 0.1664, 0.6675, 0.5879], ["N", 0.3311, 0.0021, 0.5878], ["N", 0.164, 0.1654, 0.5883], ["N", 0.3333, 0.4978, 0.5867], ["N", 0.5043, 0.8403, 0.5869], ["N", 0.4993, 0.3323, 0.5872], ["N", 0.6671, 0.6668, 0.5894], ["N", 0.8333, 0.0003, 0.5897], ["N", 0.6669, 0.1667, 0.5886], ["N", 0.8307, 0.4988, 0.5874], ["N", 0.9999, 0.8343, 0.5892], ["N", 0.9972, 0.3323, 0.5878], ["Ga", 0.1663, 0.6671, 0.5459], ["Ga", 0.3334, 0.0003, 0.5462], ["Ga", 0.1659, 0.1659, 0.5464], ["Ga", 0.3333, 0.4989, 0.5455], ["Ga", 0.5018, 0.8356, 0.5457], ["Ga", 0.5, 0.3331, 0.5458], ["Ga", 0.6669, 0.667, 0.5468], ["Ga", 0.8337, 0.0006, 0.5473], ["Ga", 0.6672, 0.1663, 0.5467], ["Ga", 0.8326, 0.4998, 0.5458], ["Ga", 0.0001, 0.834, 0.5469], ["Ga", 0.9989, 0.3323, 0.5462], ["N", 0.0, 0.5, 0.5323], ["N", 0.1667, 0.8333, 0.5323], ["N", 0.0, 0.0, 0.5323], ["N", 0.1667, 0.3333, 0.5323], ["N", 0.3333, 0.6667, 0.5323], ["N", 0.3333, 0.1667, 0.5323], ["N", 0.5, 0.5, 0.5323], ["N", 0.6667, 0.8333, 0.5323], ["N", 0.5, 0.0, 0.5323], ["N", 0.6667, 0.3333, 0.5323], ["N", 0.8333, 0.6667, 0.5323], ["N", 0.8333, 0.1667, 0.5323], ["Ga", 0.0, 0.5, 0.4903], ["Ga", 0.1667, 0.8333, 0.4903], ["Ga", 0.0, 0.0, 0.4903], ["Ga", 0.1667, 0.3333, 0.4903], ["Ga", 0.3333, 0.6667, 0.4903], ["Ga", 0.3333, 0.1667, 0.4903], ["Ga", 0.5, 0.5, 0.4903], ["Ga", 0.6667, 0.8333, 0.4903], ["Ga", 0.5, 0.0, 0.4903], ["Ga", 0.6667, 0.3333, 0.4903], ["Ga", 0.8333, 0.6667, 0.4903], ["Ga", 0.8333, 0.1667, 0.4903], ["N", 0.1667, 0.6667, 0.4766], ["N", 0.3333, 1.0, 0.4766], ["N", 0.1667, 0.1667, 0.4766], ["N", 0.3333, 0.5, 0.4766], ["N", 0.5, 0.8333, 0.4766], ["N", 0.5, 0.3333, 0.4766], ["N", 0.6667, 0.6667, 0.4766], ["N", 0.8333, 1.0, 0.4766], ["N", 0.6667, 0.1667, 0.4766], ["N", 0.8333, 0.5, 0.4766], ["N", 0.0, 0.8333, 0.4766], ["N", 1.0, 0.3333, 0.4766], ["Ga", 0.1667, 0.6667, 0.4346], ["Ga", 0.3333, 1.0, 0.4346], ["Ga", 0.1667, 0.1667, 0.4346], ["Ga", 0.3333, 0.5, 0.4346], ["Ga", 0.5, 0.8333, 0.4346], ["Ga", 0.5, 0.3333, 0.4346], ["Ga", 0.6667, 0.6667, 0.4346], ["Ga", 0.8333, 1.0, 0.4346], ["Ga", 0.6667, 0.1667, 0.4346], ["Ga", 0.8333, 0.5, 0.4346], ["Ga", 0.0, 0.8333, 0.4346], ["Ga", 1.0, 0.3333, 0.4346], ["N", 0.0, 0.5, 0.4209], ["N", 0.1667, 0.8333, 0.4209], ["N", 0.0, 0.0, 0.4209], ["N", 0.1667, 0.3333, 0.4209], ["N", 0.3333, 0.6667, 0.4209], ["N", 0.3333, 0.1667, 0.4209], ["N", 0.5, 0.5, 0.4209], ["N", 0.6667, 0.8333, 0.4209], ["N", 0.5, 0.0, 0.4209], ["N", 0.6667, 0.3333, 0.4209], ["N", 0.8333, 0.6667, 0.4209], ["N", 0.8333, 0.1667, 0.4209], ["Ga", 0.0, 0.5, 0.3789], ["Ga", 0.1667, 0.8333, 0.3789], ["Ga", 0.0, 0.0, 0.3789], ["Ga", 0.1667, 0.3333, 0.3789], ["Ga", 0.3333, 0.6667, 0.3789], ["Ga", 0.3333, 0.1667, 0.3789], ["Ga", 0.5, 0.5, 0.3789], ["Ga", 0.6667, 0.8333, 0.3789], ["Ga", 0.5, 0.0, 0.3789], ["Ga", 0.6667, 0.3333, 0.3789], ["Ga", 0.8333, 0.6667, 0.3789], ["Ga", 0.8333, 0.1667, 0.3789], ["N", 0.1667, 0.6667, 0.3652], ["N", 0.3333, 1.0, 0.3652], ["N", 0.1667, 0.1667, 0.3652], ["N", 0.3333, 0.5, 0.3652], ["N", 0.5, 0.8333, 0.3652], ["N", 0.5, 0.3333, 0.3652], ["N", 0.6667, 0.6667, 0.3652], ["N", 0.8333, 1.0, 0.3652], ["N", 0.6667, 0.1667, 0.3652], ["N", 0.8333, 0.5, 0.3652], ["N", 0.0, 0.8333, 0.3652], ["N", 1.0, 0.3333, 0.3652], ["H", 0.3333, 1.0, 0.3433], ["H", 0.1667, 0.1667, 0.3433], ["H", 0.3333, 0.5, 0.3433], ["H", 0.5, 0.8333, 0.3433], ["H", 0.6667, 0.6667, 0.3433], ["H", 0.6667, 0.1667, 0.3433], ["H", 0.8333, 0.5, 0.3433], ["H", 0.0, 0.8333, 0.3433], ["H", 1.0, 0.3333, 0.3433], ["Ga", 0.0019, 0.5006, 0.0067], ["Ga", 0.1687, 0.8338, 0.9982], ["Ga", 0.0009, 0.0071, 0.0008], ["Ga", 0.1715, 0.331, 0.997], ["Ga", 0.3353, 0.6607, 0.9938], ["Ga", 0.3351, 0.1657, 0.9993], ["Ga", 0.503, 0.5026, 0.9995], ["Ga", 0.6698, 0.8323, 0.0009], ["Ga", 0.4953, 0.9942, 0.9988], ["Ga", 0.665, 0.3334, 0.0024], ["Ga", 0.8351, 0.6692, 0.0011], ["Ga", 0.8287, 0.1674, 0.0019], ["N", 0.1725, 0.6667, 0.0122], ["N", 0.3328, 0.9975, 0.0135], ["N", 0.1708, 0.1689, 0.0139], ["N", 0.3329, 0.5003, 0.0125], ["N", 0.4971, 0.8278, 0.0119], ["N", 0.4988, 0.3332, 0.0143], ["N", 0.6704, 0.6681, 0.0149], ["N", 0.8327, 0.0027, 0.015], ["N", 0.6601, 0.1634, 0.0142], ["N", 0.8356, 0.5015, 0.0151], ["N", 0.0027, 0.8376, 0.0128], ["N", 0.003, 0.3326, 0.0129], ["Ga", 0.1707, 0.6691, 0.0553], ["Ga", 0.3336, 0.0003, 0.0552], ["Ga", 0.168, 0.1676, 0.0553], ["Ga", 0.3332, 0.5007, 0.0543], ["Ga", 0.4988, 0.8319, 0.0545], ["Ga", 0.4986, 0.3332, 0.0557], ["Ga", 0.6666, 0.6666, 0.056], ["Ga", 0.8331, 0.9996, 0.0561], ["Ga", 0.6646, 0.1653, 0.0559], ["Ga", 0.8324, 0.5004, 0.0569], ["Ga", 0.0009, 0.8345, 0.0551], ["Ga", 0.0014, 0.3317, 0.0559], ["N", 0.0, 0.5, 0.0694], ["N", 0.1667, 0.8333, 0.0694], ["N", 0.0, 0.0, 0.0694], ["N", 0.1667, 0.3333, 0.0694], ["N", 0.3333, 0.6667, 0.0694], ["N", 0.3333, 0.1667, 0.0694], ["N", 0.5, 0.5, 0.0694], ["N", 0.6667, 0.8333, 0.0694], ["N", 0.5, 0.0, 0.0694], ["N", 0.6667, 0.3333, 0.0694], ["N", 0.8333, 0.6667, 0.0694], ["N", 0.8333, 0.1667, 0.0694], ["Ga", 0.0, 0.5, 0.1114], ["Ga", 0.1667, 0.8333, 0.1114], ["Ga", 0.0, 0.0, 0.1114], ["Ga", 0.1667, 0.3333, 0.1114], ["Ga", 0.3333, 0.6667, 0.1114], ["Ga", 0.3333, 0.1667, 0.1114], ["Ga", 0.5, 0.5, 0.1114], ["Ga", 0.6667, 0.8333, 0.1114], ["Ga", 0.5, 0.0, 0.1114], ["Ga", 0.6667, 0.3333, 0.1114], ["Ga", 0.8333, 0.6667, 0.1114], ["Ga", 0.8333, 0.1667, 0.1114], ["N", 0.1667, 0.6667, 0.1251], ["N", 0.3333, 1.0, 0.1251], ["N", 0.1667, 0.1667, 0.1251], ["N", 0.3333, 0.5, 0.1251], ["N", 0.5, 0.8333, 0.1251], ["N", 0.5, 0.3333, 0.1251], ["N", 0.6667, 0.6667, 0.1251], ["N", 0.8333, 1.0, 0.1251], ["N", 0.6667, 0.1667, 0.1251], ["N", 0.8333, 0.5, 0.1251], ["N", 0.0, 0.8333, 0.1251], ["N", 1.0, 0.3333, 0.1251], ["Ga", 0.1667, 0.6667, 0.1671], ["Ga", 0.3333, 1.0, 0.1671], ["Ga", 0.1667, 0.1667, 0.1671], ["Ga", 0.3333, 0.5, 0.1671], ["Ga", 0.5, 0.8333, 0.1671], ["Ga", 0.5, 0.3333, 0.1671], ["Ga", 0.6667, 0.6667, 0.1671], ["Ga", 0.8333, 1.0, 0.1671], ["Ga", 0.6667, 0.1667, 0.1671], ["Ga", 0.8333, 0.5, 0.1671], ["Ga", 0.0, 0.8333, 0.1671], ["Ga", 1.0, 0.3333, 0.1671], ["N", 0.0, 0.5, 0.1808], ["N", 0.1667, 0.8333, 0.1808], ["N", 0.0, 0.0, 0.1808], ["N", 0.1667, 0.3333, 0.1808], ["N", 0.3333, 0.6667, 0.1808], ["N", 0.3333, 0.1667, 0.1808], ["N", 0.5, 0.5, 0.1808], ["N", 0.6667, 0.8333, 0.1808], ["N", 0.5, 0.0, 0.1808], ["N", 0.6667, 0.3333, 0.1808], ["N", 0.8333, 0.6667, 0.1808], ["N", 0.8333, 0.1667, 0.1808], ["Ga", 0.0, 0.5, 0.2228], ["Ga", 0.1667, 0.8333, 0.2228], ["Ga", 0.0, 0.0, 0.2228], ["Ga", 0.1667, 0.3333, 0.2228], ["Ga", 0.3333, 0.6667, 0.2228], ["Ga", 0.3333, 0.1667, 0.2228], ["Ga", 0.5, 0.5, 0.2228], ["Ga", 0.6667, 0.8333, 0.2228], ["Ga", 0.5, 0.0, 0.2228], ["Ga", 0.6667, 0.3333, 0.2228], ["Ga", 0.8333, 0.6667, 0.2228], ["Ga", 0.8333, 0.1667, 0.2228], ["N", 0.1667, 0.6667, 0.2365], ["N", 0.3333, 1.0, 0.2365], ["N", 0.1667, 0.1667, 0.2365], ["N", 0.3333, 0.5, 0.2365], ["N", 0.5, 0.8333, 0.2365], ["N", 0.5, 0.3333, 0.2365], ["N", 0.6667, 0.6667, 0.2365], ["N", 0.8333, 1.0, 0.2365], ["N", 0.6667, 0.1667, 0.2365], ["N", 0.8333, 0.5, 0.2365], ["N", 0.0, 0.8333, 0.2365], ["N", 1.0, 0.3333, 0.2365], ["H", 0.3333, 1.0, 0.2584], ["H", 0.1667, 0.1667, 0.2584], ["H", 0.3333, 0.5, 0.2584], ["H", 0.5, 0.8333, 0.2584], ["H", 0.6667, 0.6667, 0.2584], ["H", 0.6667, 0.1667, 0.2584], ["H", 0.8333, 0.5, 0.2584], ["H", 0.0, 0.8333, 0.2584], ["H", 1.0, 0.3333, 0.2584], ["Y", 0.6654, 0.1777, 0.674], ["O", 0.7777, 0.3044, 0.8058], ["Ga", 0.8367, 0.4618, 0.8303], ["O", 0.0092, 0.905, 0.9202], ["Ga", 0.5025, 0.8591, 0.6572], ["N", 0.4607, 0.4646, 0.7855], ["O", 0.7963, 0.7889, 0.6899], ["Ga", 0.1495, 0.8202, 0.7253], ["O", 0.5896, 0.6495, 0.845], ["O", 0.1506, 0.3284, 0.64], ["O", 0.0012, 0.9974, 0.6447], ["O", 0.5825, 0.9053, 0.8332], ["Y", 0.9092, 0.2279, 0.8882], ["Y", 0.2329, 0.3624, 0.8672], ["Y", 0.5083, 0.8308, 0.729], ["Y", 0.9839, 0.312, 0.805], ["Ga", 0.7278, 0.2489, 0.9394], ["O", 0.304, 0.0572, 0.9033], ["Ga", 0.7075, 0.4592, 0.7195], ["O", 0.6932, 0.8568, 0.9619], ["O", 0.6378, 0.9828, 0.6925], ["O", 0.4421, 0.7354, 0.8933], ["Y", 0.0204, 0.825, 0.8782], ["O", 0.8586, 0.6538, 0.6419], ["O", 0.6771, 0.4799, 0.9075], ["Y", 0.3763, 0.1478, 0.7323], ["O", 0.6501, 0.4985, 0.6839], ["Y", 0.2005, 0.6429, 0.9056], ["O", 0.9984, 0.0556, 0.963], ["N", 0.2285, 0.7661, 0.7978], ["O", 0.8364, 0.6531, 0.9615], ["O", 0.0707, 0.6634, 0.7506], ["Ga", 0.7474, 0.7386, 0.7286], ["Y", 0.8277, 0.9955, 0.6745], ["Y", 0.6984, 0.9048, 0.7907], ["O", 0.762, 0.5523, 0.8083], ["N", 0.2208, 0.7841, 0.8678], ["O", 0.0707, 0.1746, 0.8893], ["Ga", 0.7714, 0.6958, 0.8371], ["O", 0.2417, 0.2238, 0.7516], ["Ga", 0.4053, 0.0685, 0.9367], ["N", 0.8369, 0.1757, 0.646], ["O", 0.2088, 0.0039, 0.69], ["Ga", 0.8038, 0.4887, 0.662], ["O", 0.7541, 0.8921, 0.7454], ["O", 0.0292, 0.5167, 0.8267], ["O", 0.0764, 0.6949, 0.6951], ["O", 0.3507, 0.3608, 0.908], ["O", 0.3275, 0.6344, 0.7469], ["O", 0.8639, 0.8563, 0.8598], ["Y", 0.2932, 0.1995, 0.8016], ["Y", 0.0059, 0.4783, 0.7229], ["O", 0.0897, 0.0049, 0.7908], ["Ga", 0.3371, 0.0246, 0.6605], ["O", 0.8695, 0.368, 0.9166], ["O", 0.1064, 0.4404, 0.6876], ["N", 0.485, 0.0067, 0.6434], ["Ga", 0.6387, 0.4949, 0.7752], ["Ga", 0.3041, 0.9791, 0.8639], ["O", 0.4689, 0.1218, 0.8525], ["O", 0.0313, 0.8836, 0.7375], ["O", 0.5375, 0.9339, 0.7716], ["O", 0.4038, 0.737, 0.6872], ["Ga", 0.9999, 0.3386, 0.6559], ["Ga", 0.6671, 0.5041, 0.9456], ["Y", 0.9837, 0.0331, 0.8309], ["O", 0.4792, 0.185, 0.6878], ["O", 0.1932, 0.333, 0.9578], ["Ga", 0.2005, 0.68, 0.8342], ["O", 0.6589, 0.3387, 0.6411], ["Ga", 0.8369, 0.0232, 0.9468], ["O", 0.894, 0.0967, 0.7877], ["Ga", 0.1928, 0.6213, 0.7716], ["Ga", 0.4912, 0.3389, 0.6657], ["O", 0.3281, 0.1459, 0.9601], ["Ga", 0.8383, 0.4901, 0.8927], ["Y", 0.198, 0.6468, 0.6642], ["O", 0.1598, 0.8091, 0.9596], ["O", 0.9977, 0.6484, 0.9106], ["Y", 0.0099, 0.0666, 0.7503], ["N", 0.8107, 0.3946, 0.6971], ["O", 0.4895, 0.4747, 0.6403], ["O", 0.8673, 0.6115, 0.8587], ["O", 0.3677, 0.6821, 0.6363], ["O", 0.7423, 0.3414, 0.8639], ["O", 0.4135, 0.355, 0.8455], ["O", 0.3431, 0.6449, 0.9523], ["Ga", 0.4497, 0.5124, 0.8226], ["O", 0.3678, 0.362, 0.694], ["O", 0.8076, 0.1675, 0.9627], ["Y", 0.3655, 0.4569, 0.7407], ["O", 0.6826, 0.3549, 0.9634], ["O", 0.7539, 0.0283, 0.9136], ["O", 0.182, 0.84, 0.6424], ["O", 0.5505, 0.6456, 0.7213], ["O", 0.5586, 0.3502, 0.7437], ["O", 0.3981, 0.1022, 0.7806], ["Y", 0.5534, 0.6317, 0.674], ["Y", 0.1637, 0.1357, 0.9269], ["N", 0.5248, 0.5229, 0.9603], ["O", 0.8264, 0.8134, 0.8043], ["Y", 0.6551, 0.1356, 0.8344], ["O", 0.8638, 0.1609, 0.8448], ["O", 0.65, 0.8307, 0.6433], ["O", 0.3331, 0.5917, 0.8381], ["O", 0.1632, 0.0078, 0.8491], ["O", 0.3346, 0.9171, 0.7359], ["O", 0.5707, 0.1721, 0.917], ["Y", 0.5432, 0.85, 0.9311], ["Ga", 0.4964, 0.7493, 0.8553], ["O", 0.4725, 0.9712, 0.9587], ["Y", 0.9799, 0.7698, 0.7801], ["Y", 0.5081, 0.2947, 0.8828], ["Ga", 0.3709, 0.9259, 0.7789], ["O", 0.0772, 0.4255, 0.7646], ["O", 0.9909, 0.4944, 0.6404], ["Y", 0.1782, 0.2015, 0.6736], ["Y", 0.0022, 0.8266, 0.671], ["Ga", 0.9982, 0.7618, 0.9408], ["O", 0.3348, 0.1772, 0.6415], ["Ga", 0.3603, 0.4636, 0.9413], ["N", 0.7814, 0.6098, 0.7478], ["O", 0.0029, 0.1207, 0.7028], ["O", 0.1139, 0.4501, 0.8863], ["O", 0.1465, 0.2655, 0.8239]]}, "definitions": "The barrier for holes is the channel's valence edge less the insulator's, and that for electrons is the insulator's conduction edge less the channel's. By our own rule, the glass's valence edge passes over one filled level for every 20 anions, which in oxides usually puts it 0.2 to 0.7 eV under the highest, and with nitrogen can put it further. Its conduction edge passes over up to as many empty levels that are spread over fewer than ten atoms.", "run_times": ["r²SCAN and HSE06 on the channel's crystal (4 atoms): 11 s on 16 vCPUs (Intel Xeon).", "melt, quench and vibrations of the glass with PET-MAD, 6 runs (112 atoms): 2,056 to 2,208 s each on 4 vCPUs (AMD EPYC).", "r²SCAN relaxation of the glass in the DFT code, 6 runs (112 atoms): 217 to 766 s each on 16 vCPUs (Intel Xeon).", "levels of the glass in the DFT code, once with HSE06 and twice with dielectric-dependent PBE0, 6 runs (112 atoms): 439 to 732 s each on 16 vCPUs (Intel Xeon).", "melt and quench of the insulator on the channel with PET-MAD, 10 runs (293 atoms): 1,426 to 2,333 s each on 16 vCPUs (AMD EPYC).", "r²SCAN relaxation of the stack in the DFT code, 10 runs (383 atoms): 389 to 829 s each on 16 vCPUs (Intel Xeon)."]}